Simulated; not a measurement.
{"formula": "Ba6IrN", "space_group": "C2/m", "property": "orbital make-up of the electronic states", "method": {"name": "r²SCAN+rVV10, with Löwdin's projections of the states", "program": "our DFT code", "known_error": "In our tests on 61 crystals, our DFT code and VASP agreed within 0.05 eV on a centre and 1 point on a share nine times in ten, but another choice of orbitals often changes a share by 10 to 60% of itself, and typically moves a centre by 0.1 eV, or by 0.3 for an early metal's d and 0.7 for a metal's p."}, "notes": ["Our DFT code projects the states on free atoms' orbitals, made orthogonal by Löwdin's method, and our own script averages over energy, so counts and shares are approximate.", "A shell's centre is the mean energy of the middle 80% of its filled states, over all its element's atoms, and its marks are the means around their 10% and 90% points. Its count includes its share of the bonds, so a formally empty shell has one too.", "What a shell has below the lowest energy that is counted, as in the 2s bands of N, O and F, is left out, so its count can be short.", "Energies are from the Fermi level, and states are counted down to −12 eV, or −17 for Ba 5p. A shell may have gaps between its marks, so its centre is a mean and needn't be a level. Weight in a distant band can pull a mark far out, and the centre too.", "Densities of states are of both spins, and are converged to about 5%, except beside narrow peaks and in dips. Those at the Fermi level are averaged over about 0.1 eV, so beside a steep edge they take in its tail.", "The rest of the states lies in shells that aren't named, such as most elements' outer s, or in no orbital, as between the atoms. Most metals' empty p shells aren't projected on, so their neighbours' counts and shares take in part of that weight.", "The empty d shell of Ba is projected on for the shares, and not for the counts.", "The d shell of Ba is wide enough to take in part of the neighbours' states, so its weight at the Fermi level can be too high.", "These states are calculated without spin–orbit coupling, which would split Ba 5p and Ir 5d."], "structure": {"cell": {"a": 7.375, "b": 13.639, "c": 7.378, "beta": 109.68}, "sites": [["Ba", "4i", 0.2604, 0, 0.7269], ["Ba", "8j", 0.2274, 0.3593, 0.7397], ["Ir", "2a", 0, 0, 0], ["N", "2d", 0, 0.5, 0.5]], "relaxed_in": "r²SCAN+rVV10", "starting_structure": "a calculated one from the Alexandria database"}, "values": {"filled_shells": {"Ba 5p": {"electrons_per_atom": 6.0, "centre_eV": -14.11, "lower_mark_eV": -14.6, "upper_mark_eV": -13.7}, "Ir 5d": {"electrons_per_atom": 8.9, "centre_eV": -2.03, "lower_mark_eV": -2.3, "upper_mark_eV": -1.6}, "N 2p": {"electrons_per_atom": 4.7, "centre_eV": -1.95, "lower_mark_eV": -2.3, "upper_mark_eV": -1.2}}, "states_at_the_fermi_level_per_eV_per_atom": 0.56, "mean_states_per_eV_per_atom_in_ranges_from_the_fermi_level": {"−1.5 to 0 eV": 0.57, "−0.3 to 0 eV": 0.55, "0 to 0.3 eV": 0.67, "0 to 1.5 eV": 1.12}, "shares_at_the_fermi_level_percent": {"Ba 5d": 66, "N 2p": 5, "Ir 5d": 1, "the rest": 28}, "states_at_the_fermi_level_per_eV_per_atom_of_its_element": {"Ba 5d": 0.5, "Ir 5d": 0.051, "N 2p": 0.23}}, "ground_state": {"method": "r²SCAN+rVV10", "program": "our DFT code", "energy_above_hull_meV_per_atom": null, "magnetic_order": "antiferromagnetic", "kind_of_order_is_decided_in_this_method": false}, "notes_on_the_results": {"notes": ["Within 1.5 eV of the Fermi level the density of states, per eV and atom and averaged over about 0.1 eV, is highest (1.69) at +1.45 eV. Within 1.5 eV of the Fermi level it is lowest (0.43) at −0.85 eV.", "The remaining notes are on the crystal's structure and ground state.", "The magnetic order is undecided, since the lowest states are too close to rank with confidence. The spin density's absolute value adds up to 2.29 μB per formula unit, and the moments within atomic spheres, without their signs, to 0.07. Before it's relaxed, this state lies 15.4 meV per atom below the one without spin. DFT often gives a metal weak moments that the real one lacks, so this one's may not be real.", "The lowest ferrimagnetic state lies 1.5 meV per atom above this one, with the full k-points and before either is relaxed.", "The energy above the hull has no value, since the competing phases weren't searched for spins that no one atom holds, which could lower them too. The crystal's state without spin lies at least 79 meV per atom above the hull, by our list of measured and predicted phases in the same method, and perhaps much more."]}, "run_times": {"this_property": ["Our DFT code, r²SCAN+rVV10 single point with density of states, 4 runs (16 atoms, 75 k-points, 500-point k-mesh for the density of states, spin-polarised): 3.4 to 10 min each on 16 vCPUs (Intel Xeon), summing to 25 min.", "Of these, the runs added for the analysis of the shells (methods run: r²SCAN+rVV10) used 4.0 vCPU-hours.", "Of these, the runs added for the analysis of the Fermi level (methods run: r²SCAN+rVV10) used 2.5 vCPU-hours.", "A calculation may also rest on runs that weren't added for it."]}}